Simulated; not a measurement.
{"step": "COOH* → CO* + OH*", "face": "Mo₅Si₃(110)", "about": "Part of a network of reactions for the thermal atomic layer deposition of Mo5Si3 on itself. The slab was cut from the crystal at rev-vdW-DF2's lattice (a = 9.661, c = 4.905 Å), and is 6.8 Å thick, with its lowest 39% of atoms held and Si outermost. In rev-vdW-DF2 it had the lowest surface energy of 18 endings of 3 low-index faces that aren't polar, each in its smallest cell, at chemical potentials midway between those of the film's equilibria with its two neighbouring solids. In rev-vdW-DF2's tests of this slab with Cl, CO and an adatom, a finer k-mesh than the energies' moved an energy of adsorption by up to 0.01 eV (0.7%), a wider cell (where the site was the same) by 0.010 eV (0.5%), and more held layers by 0.11 eV (5.8%), where the percentages are of those energies' mean size.", "method": "Plane-wave PAW DFT in our DFT code. rev-vdW-DF2 made the structures and vibrations, from starts that learned potentials proposed, and r²SCAN+rVV10, optB88-vdW and RPBE are single points on those structures. optB88-vdW is close kin to rev-vdW-DF2, so their agreement shows little, and RPBE has no dispersion, so it binds large fragments too weakly. A star marks what is adsorbed. Each fragment is alone in its cell on a clean face, where a film that grows is crowded and rough. Energies are electronic, with no zero-point energy unless they say so. The slab is Mo30Si24, with its lowest 21 atoms held, in a cell of 1.01 nm² by 22.5 Å, with a dipole correction. Its k-mesh is 2×2 shifted for structures and 3×3 for energies, which are extrapolated from a Gaussian smearing of 0.2 eV. Each energy had a search for lower electronic states. rev-vdW-DF2's also tested for a magnet, and the other methods have spin only where it found one. Wavenumbers are with the slab held still, so by the reduced mass the stretch of a bond to one of its atoms is too low, by up to about half where that atom is much the lighter. Reactants and products are each at their lowest found, and apart, from runs that aren't among those timed here. Atoms count as bonded within 1.22 times the sum of their covalent radii plus 0.1 Å, and hollows of different stacking aren't told apart.", "search": "The learned potential PET-MAD began 18 scans and 40 guesses with the bonds half made, and refined the lowest, which it also tried at 24 other places. Another learned potential climbed from 32 copies of the lowest tops. DFT tried 3 of the lowest paths, and a lower one may exist. Moves between sites and conformers are taken to be faster than the step. One calculator jumped between all these structures, which is the likely cause of any warning on its trajectory's energy.", "known_errors": ["Against 15 barriers of small molecules on Ru, Rh, Ir and NiAl, derived from measurements (three are those of functionals that match molecular beams, one of them RPBE), the mean absolute error was 0.41 eV (46% of the mean size) in rev-vdW-DF2, 0.50 (55%) in r²SCAN+rVV10, 0.35 (39%) in optB88-vdW and 0.16 (18%) in RPBE. On average rev-vdW-DF2 put the 7 from the gas 0.56 eV (77%) too low, the 5 splittings on the surface 0.29 eV (31%) too low and the 3 recombinations 0.28 eV (22%) too high. In rev-vdW-DF2, 29 differences between them of over 0.2 eV (0.87 on average) were 58% off, and 86% had the right sign. So rev-vdW-DF2 missed our pass mark (0.2 eV and 25%, with differences under 50% off and 85% right in sign). RPBE met it. Trends between faces are barely tested. No measured case had a halogen, a precursor or a large ligand, or was on Mo or a silicide.", "A random 162 steps were searched again on PET-MAD alone, about three times as hard and from another seed. In rev-vdW-DF2 its top was over 0.1 eV lower (about 14% of a typical barrier) in 24, and that much higher in 11. Only 10 of the lower ones were converged saddles that lead to the products, and those were at most 0.5 eV lower.", "As a test of the program alone, VASP made r²SCAN+rVV10 single points on the same structures for 1099 steps of smaller fragments without spin. Its barriers differed from our DFT code's by a mean 0.004 eV (0.6% of their mean size), and by at most 0.03."], "outcome": "The top is a saddle that was converged on DFT's forces, with a negative curvature along its mode. DFT relaxations from its two sides gave the structures before and after it. Those could stop at 0.05 eV/Å, so either may be a shelf and no true minimum.", "top_above_the_reactants_eV": {"rev-vdW-DF2": 0.43, "r²SCAN+rVV10": 0.49, "optB88-vdW": 0.39, "RPBE": 0.44, "range": "0.10 eV, 23% of their mean size (0.10 eV without RPBE)"}, "reaction_energy_eV": {"rev-vdW-DF2": -1.02, "r²SCAN+rVV10": -1.09, "optB88-vdW": -1.07, "RPBE": -1.07, "range": "0.07 eV, 7% of their mean size (0.07 eV without RPBE)", "signs": "agree"}, "rates": {"about": "By transition-state theory, at kT/h over the highest in free energy of the top and the two sides, with no tunnelling, diffusion or count of equivalent paths. Where two fragments meet, a constant is per site, and is to be multiplied by both coverages. The adsorbate's atoms vibrate harmonically on a rigid slab, with imaginary modes and those under 50 cm⁻¹ raised to that, which understates the entropy of what is loosely bound.", "°C": [200, 300, 400], "forward": {"rev-vdW-DF2_zero_point_change_to_the_top_eV": -0.08, "rev-vdW-DF2_prefactor_over_the_top_at_300_°C_per_s": "1.3e+13", "log10_rate_constant_per_s": {"rev-vdW-DF2": [9.3, 10.0, 10.5], "r²SCAN+rVV10": [8.6, 9.5, 10.1], "optB88-vdW": [9.7, 10.4, 10.8], "RPBE": [9.2, 9.9, 10.5], "range": [1.1, 0.9, 0.7], "range_without_RPBE": [1.1, 0.9, 0.7]}}, "backward": {"rev-vdW-DF2_zero_point_change_to_the_top_eV": -0.02, "rev-vdW-DF2_prefactor_over_the_top_at_300_°C_per_s": "5.0e+12", "log10_rate_constant_per_s": {"rev-vdW-DF2": [-2.5, 0.1, 2.0], "r²SCAN+rVV10": [-4.0, -1.0, 1.0], "optB88-vdW": [-2.7, 0.0, 1.9], "RPBE": [-3.1, -0.3, 1.6], "range": [1.5, 1.1, 1.0], "range_without_RPBE": [1.5, 1.1, 1.0]}}}, "in_rev-vdW-DF2": {"apart": {"COOH*": "O to 1 Mo; C to 1 Mo", "CO*": "C to 1 Mo", "OH*": "O to 2 Mo"}, "along_the_path": {"before": {"eV_against_the_top_on_the_structures_mesh": -0.07, "parting_C2–O3_Å": 1.49, "bonded": "C to 1 Mo; O to 1 Mo"}, "top": {"eV_against_the_top_on_the_structures_mesh": 0.0, "parting_C2–O3_Å": 1.84, "bonded": "C to 1 Mo; O to 1 Mo"}, "after": {"eV_against_the_top_on_the_structures_mesh": -0.15, "parting_C2–O3_Å": 2.46, "bonded": "C to 1 Mo; O to 1 Mo"}}, "at_the_top": {"bonds_to_the_slab_Å": {"C2–Mo(s)": [2.13], "O3–Mo(s)": [2.12]}, "own_bonds_Å": {"O1–C2": 1.17, "O3–H4": 0.98}, "bader_charge_e": -0.68, "bader_charges_e": {"O1": -1.14, "C2": 0.94, "O3": -1.02, "H4": 0.54}, "work_function_eV": {"clean": 4.92, "with_it": 5.05}, "d_band_centre_of_the_bonded_atoms_when_clean_eV": -0.32, "largest_move_of_a_slab_atom_Å": 0.18, "wavenumbers_cm-1": "232i 56 117 180 278 354 433 503 628 815 1863 3569", "structure_Å": "O1 0.00 0.00 2.26; C2 0.15 -0.46 1.19; O3 -0.53 -2.16 1.18; H4 -1.26 -2.21 1.83; Mo(s) 0.75 -0.25 -0.84; Mo(s) -1.09 -2.33 -0.85"}}, "run_times": ["a search for a fragment's poses with the learned potential PET-MAD (58 atoms): 278 s on 16 vCPUs (AMD EPYC).", "a search for a step's saddles with the learned potential PET-MAD (58 atoms): 1,056 s on 16 vCPUs (AMD EPYC).", "rev-vdW-DF2 search for a saddle and its ends in our DFT code, with the learned potential PET-MAD choosing the steps, 2 runs (58 atoms): 275 to 386 s each on 16 vCPUs (AMD EPYC, Intel Xeon).", "rev-vdW-DF2 relaxation of a slab in our DFT code (54 atoms): 20 s on 16 vCPUs (AMD EPYC).", "rev-vdW-DF2 single point on a slab in our DFT code, with a search for lower electronic states, 3 runs (54 to 58 atoms): 14 to 211 s each on 16 vCPUs (AMD EPYC, Intel Xeon).", "r²SCAN+rVV10 single point on a slab in our DFT code, with a search for lower electronic states, 2 runs (54 to 58 atoms): 104 to 105 s each on 16 vCPUs (AMD EPYC, Intel Xeon).", "optB88-vdW single point on a slab in our DFT code, with a search for lower electronic states, 2 runs (54 to 58 atoms): 19 to 37 s each on 16 vCPUs (AMD EPYC).", "RPBE single point on a slab in our DFT code, with a search for lower electronic states, 2 runs (54 to 58 atoms): 16 to 25 s each on 16 vCPUs (AMD EPYC, Intel Xeon).", "searches for saddles and their ends with a learned potential, and not DFT (58 atoms): 22 s on one shared H100.", "rev-vdW-DF2 force constants of an adsorbate by finite differences in our DFT code (58 atoms): 268 s on 16 vCPUs (AMD EPYC)."]}